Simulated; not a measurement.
{"formula": "Al2GeO5", "space_group": "Pnnm", "property": "phonon spectrum", "method": {"name": "harmonic phonons by finite displacements in r²SCAN", "program": "Our DFT code for the forces and phonopy 4.13 for the interpolation, with our own scripts for the force constants and sums", "known_error": "In our tests of r²SCAN, 11 of 136 crystals with a measured structure had an imaginary mode, and in 7 crystals whose lowest mode was at 20i to 73i cm⁻¹, VASP's lay within 9 cm⁻¹ of it."}, "notes": ["The force constants are from frozen waves at 8 distinct wavevectors, on a superlattice that is at least 11 Å across.", "The LO–TO splitting is from Born charges and ε∞ found by perturbation theory in our DFT code with r²SCAN.", "The zone's boundary is listed only where a wave doubles the cell.", "The dispersion's lines are in the reciprocal axes of the conventional cell, and run from Γ up to the wave that doubles the primitive cell. A point with * is interpolated, which is least sure for the lowest branches, and can make a real mode imaginary. At ζ = 0 the longitudinal modes have their shift for that direction. Only the lowest and the highest modes are listed, and … stands for the rest.", "A negative frequency is an imaginary one.", "Wavevectors q are in the reciprocal axes of the conventional cell.", "The remaining notes are on the crystal's structure and ground state.", "The gap in r²SCAN is typically 20 to 30% too narrow, by our tests."], "caution": "Some of these results are doubtful; see the notes after them.", "values": {"has_imaginary_modes": true, "most_imaginary_frequency_cm-1": -26, "most_imaginary_at": "Γ", "highest_frequency_cm-1": 1006, "optical_frequencies_at_gamma_cm-1": [-26, 130, 139, 158, 161, 166, 172, 180, 196, 206, 209, 211, 211, 214, 223, 231, 244, 252, 253, 256, 262, 280, 285, 287, 294, 295, 299, 322, 329, 336, 340, 342, 346, 351, 357, 360, 362, 364, 382, 389, 393, 401, 406, 415, 416, 419, 423, 432, 469, 494, 494, 501, 522, 527, 534, 537, 546, 550, 572, 574, 574, 578, 588, 599, 599, 604, 614, 638, 645, 650, 651, 667, 668, 716, 741, 748, 753, 770, 774, 794, 795, 795, 795, 829, 844, 851, 856, 866, 872, 880, 892, 992, 1005], "frequencies_at_zone_boundary_cm-1": {"q = (1/2, 0, 0)": [53, 53, 103, 103, 107, 107, 158, 158, 159, 159, 169, 169, 202, 202, 214, 214, 227, 227, 244, 244, 244, 244, 270, 270, 281, 281, 288, 288, 312, 312, 315, 315, 336, 336, 352, 352, 359, 359, 362, 362, 376, 376, 387, 387, 412, 412, 423, 423, 433, 433, 442, 442, 496, 496, 529, 529, 530, 530, 546, 546, 567, 567, 579, 579, 584, 584, 598, 598, 609, 609, 634, 634, 643, 643, 690, 690, 727, 727, 771, 771, 778, 778, 794, 794, 795, 795, 843, 843, 873, 873, 876, 876, 894, 894, 1000, 1000], "q = (0, 0, 1/2)": [86, 86, 123, 123, 141, 141, 164, 164, 189, 189, 193, 193, 199, 199, 225, 225, 231, 231, 255, 255, 267, 267, 280, 280, 296, 296, 301, 301, 303, 303, 325, 325, 325, 325, 337, 337, 346, 346, 363, 363, 370, 370, 393, 393, 431, 431, 432, 432, 434, 434, 474, 474, 488, 488, 500, 500, 516, 516, 536, 536, 540, 540, 542, 542, 577, 577, 596, 596, 616, 616, 635, 635, 679, 679, 706, 706, 707, 707, 742, 742, 772, 772, 806, 806, 826, 826, 850, 850, 866, 866, 867, 867, 905, 905, 998, 998], "q = (0, 1/2, 0)": [89, 89, 100, 100, 112, 112, 150, 150, 168, 168, 179, 179, 196, 196, 196, 196, 207, 207, 228, 228, 249, 249, 274, 274, 280, 280, 288, 288, 306, 306, 328, 328, 333, 333, 346, 346, 366, 366, 372, 372, 376, 376, 391, 391, 409, 409, 418, 418, 426, 426, 449, 449, 477, 477, 534, 534, 537, 537, 546, 546, 548, 548, 573, 573, 600, 600, 602, 602, 625, 625, 639, 639, 643, 643, 706, 706, 741, 741, 748, 748, 766, 766, 794, 794, 795, 795, 837, 837, 860, 860, 879, 879, 908, 908, 1003, 1003], "q = (1/2, 1/2, 1/2)": [91, 91, 140, 140, 152, 152, 155, 155, 188, 188, 204, 204, 206, 206, 215, 215, 237, 237, 255, 255, 255, 255, 276, 276, 290, 290, 294, 294, 306, 306, 310, 310, 327, 327, 333, 333, 361, 361, 378, 378, 385, 385, 404, 404, 413, 413, 416, 416, 431, 431, 447, 447, 497, 497, 502, 502, 525, 525, 530, 530, 542, 542, 554, 554, 561, 561, 608, 608, 630, 630, 634, 634, 676, 676, 698, 698, 719, 719, 756, 756, 761, 761, 798, 798, 832, 832, 832, 832, 878, 878, 882, 882, 886, 886, 1000, 1000], "q = (1/2, 1/2, 0)": [104, 104, 107, 107, 126, 126, 126, 126, 140, 140, 189, 189, 212, 212, 214, 214, 222, 222, 237, 237, 238, 238, 245, 245, 281, 281, 308, 308, 312, 312, 314, 314, 316, 316, 354, 354, 362, 362, 364, 364, 373, 373, 400, 400, 404, 404, 415, 415, 426, 426, 450, 450, 459, 459, 528, 528, 532, 532, 547, 547, 578, 578, 583, 583, 587, 587, 602, 602, 619, 619, 641, 641, 642, 642, 711, 711, 715, 715, 765, 765, 780, 780, 795, 795, 795, 795, 820, 820, 868, 868, 883, 883, 899, 899, 1005, 1005], "q = (1/2, 0, 1/2)": [109, 109, 121, 121, 141, 141, 151, 151, 178, 178, 189, 189, 223, 223, 238, 238, 240, 240, 249, 249, 268, 268, 282, 282, 292, 292, 297, 297, 308, 308, 311, 311, 321, 321, 342, 342, 347, 347, 362, 362, 368, 368, 392, 392, 424, 424, 427, 427, 455, 455, 471, 471, 485, 485, 495, 495, 509, 509, 529, 529, 544, 544, 560, 560, 568, 568, 598, 598, 624, 624, 634, 634, 672, 672, 704, 704, 710, 710, 754, 754, 773, 773, 798, 798, 831, 831, 834, 834, 875, 875, 885, 885, 887, 887, 998, 998], "q = (0, 1/2, 1/2)": [112, 112, 118, 118, 128, 128, 177, 177, 183, 183, 186, 186, 204, 204, 224, 224, 233, 233, 247, 247, 258, 258, 262, 262, 294, 294, 301, 301, 314, 314, 321, 321, 342, 342, 345, 345, 355, 355, 371, 371, 372, 372, 393, 393, 416, 416, 430, 430, 437, 437, 447, 447, 498, 498, 498, 498, 522, 522, 534, 534, 540, 540, 551, 551, 582, 582, 587, 587, 614, 614, 649, 649, 677, 677, 697, 697, 718, 718, 742, 742, 761, 761, 806, 806, 825, 825, 852, 852, 862, 862, 884, 884, 893, 893, 998, 998]}, "dispersion_cm-1": {"(ζ, 0, 0)": {"ζ = 0": [-26, 0, 0, 0, 130, 139, 158, 161, 166, 172, 180, 196, 207, 209, 211, 211, 214, 223, "…", 880, 892, 904, 992, 1005], "ζ = 1/4*": [15, 43, 55, 77, 109, 140, 150, 158, 160, 166, 176, 189, 203, 208, 210, "…", 882, 890, 901, 995, 1004], "ζ = 1/2": [53, 53, 103, 103, 107, 107, 158, 158, 159, 159, 169, 169, 202, 202, 214, 214, 227, 227, 244, 244, 244, 244, 270, 270, 281, 281, 288, 288, 312, 312, 315, 315, "…", 843, 843, 873, 873, 876, 876, 894, 894, 1000, 1000]}, "(0, ζ, 0)": {"ζ = 0": [-26, 0, 0, 0, 130, 139, 158, 161, 166, 172, 180, 196, 206, 210, 211, 211, 214, 223, "…", 880, 892, 937, 992, 1005], "ζ = 1/4*": [46, 53, 53, 83, 124, 140, 146, 156, 167, 171, 174, 184, 193, 200, 209, "…", 884, 894, 927, 997, 1005], "ζ = 1/2": [89, 89, 100, 100, 112, 112, 150, 150, 168, 168, 179, 179, 196, 196, 196, 196, 207, 207, 228, 228, 249, 249, 274, 274, 280, 280, 288, 288, 306, 306, "…", 837, 837, 860, 860, 879, 879, 908, 908, 1003, 1003]}, "(0, 0, ζ)": {"ζ = 0": [-26, 0, 0, 0, 130, 139, 158, 161, 166, 172, 180, 196, 206, 209, 211, 211, 214, 223, "…", 880, 892, 920, 992, 1005], "ζ = 1/4*": [44, 59, 64, 116, 147, 148, 156, 164, 186, 190, 192, 197, 202, 203, 204, "…", 875, 895, 916, 994, 1003], "ζ = 1/2": [86, 86, 123, 123, 141, 141, 164, 164, 189, 189, 193, 193, 199, 199, 225, 225, 231, 231, 255, 255, 267, 267, 280, 280, 296, 296, 301, 301, 303, 303, "…", 850, 850, 866, 866, 867, 867, 905, 905, 998, 998]}}, "density_of_states": {"bin_width_cm-1": 100, "percent_of_modes": [2, 11, 16, 17, 11, 13, 8, 9, 10, 2, 1], "percent_imaginary": "<0.1"}, "mean_frequency_cm-1": null, "zero_point_energy_meV_per_atom": null, "vibrational_entropy_J_per_K_mol_atoms": null, "isochoric_heat_capacity_J_per_K_mol_atoms": null}, "structure": {"cell": {"a": 7.933, "b": 8.049, "c": 5.664}, "sites": [["Al", "4e", 0, 0, 0.2431], ["Al", "4g", 0.1287, 0.3621, 0], ["Ge", "4g", 0.2461, 0.7531, 0], ["O", "4g", 0.0717, 0.1387, 0], ["O", "4g", 0.0973, 0.5969, 0], ["O", "4g", 0.4328, 0.6359, 0], ["O", "8h", 0.2281, 0.8775, 0.2511]], "relaxed_in": "r²SCAN", "starting_structure": "a calculated one from the Alexandria database"}, "ground_state": {"method": "r²SCAN", "program": "our DFT code", "energy_above_hull_meV_per_atom": 22, "magnetic_order": "none"}, "notes_on_the_results": {"notes": ["There are imaginary modes at 1 of the 8 wavevectors that were calculated. The lowest calculated mode is 26i cm⁻¹ at Γ. It has 82% of its kinetic energy on O and 16% on Ge, and moves the atoms mostly along c. O moves furthest. So the crystal would distort at 0 K, unless zero-point motion prevents it. Heat can make such a structure stable, which harmonic phonons can't show.", "The optical frequencies at Γ are without the shift of the longitudinal modes, which takes none above the highest.", "The sums over the modes don't count as values, since they need every mode to be real. With every imaginary mode taken as a real one of the same size, the sums over the zone give a mean frequency of 472 cm⁻¹, a zero-point energy of 87.9 meV per atom, and at 298 K an entropy of 13.6 and a heat capacity of 16.4 J/(K·mol of atoms). The lowest gap in the spectrum runs from 937 to 992 cm⁻¹.", "The remaining notes are on the crystal's structure and ground state.", "The crystal lies 22 meV per atom above another structure of this formula, one built by analogy with a form of Al₂SiO₅, in space group P-1."]}, "run_times": {"this_property": ["Our DFT code, r²SCAN single point (32 atoms, 32 k-points): 39 s on 4 vCPUs (AMD EPYC).", "Our DFT code, r²SCAN single point, 125 runs: from 9 s (32 atoms, 32 k-points) to 28 s (64 atoms, 16 k-points) on 16 vCPUs, summing to 39 min.", "Our DFT code, r²SCAN DFPT permittivity and Born charges with their ground state (32 atoms, 24 k-points, further k-points of its own for the field's response): 22 s on 16 vCPUs (AMD EPYC).", "phonopy, phonon spectrum and thermal properties from given force constants (32 atoms): 9 s on 4 vCPUs (AMD EPYC).", "phonopy, phonon density of states from given force constants (32 atoms): 4 s on 4 vCPUs (AMD EPYC).", "phonopy, phonon dispersion from given force constants (32 atoms): 3 s on 4 vCPUs (AMD EPYC).", "Together these used 11 vCPU-hours."]}}